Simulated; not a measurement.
{"formula": "EuFeO3", "space_group": "Pnma", "property": "magnetic ground state among collinear orders", "method": {"name": "r²SCAN+U (U = 2.5 eV on Fe)", "program": "dft", "known_error": "On oxides and halides with a U in our tests, it told rightly whether a magnet has a net moment or is an antiferromagnet in 158 of 184, missed measured ordered moments by 0.3 μB on average, and gave an order to 10 of 11 that really have none. Its competing phases and elements may have used one too. Put on one zero, their energies agreed within 0.13 meV per atom in nine of ten, but about one magnetic run in fifty ended in another state."}, "notes": ["The moments are spins alone, and a site's is that within a sphere whose radius is about 0.4 of its atom's shortest bond.", "A label such as O1 counts that element's sites, in the structure's order.", "r²SCAN puts Eu's filled 4f levels too high, which narrows the gap of a compound of divalent Eu or closes it, and its volume can be 5% too small. It also binds trivalent Eu too weakly, by about 0.6 eV for each Eu atom beyond its usual error, in our test against measurement.", "Beside the open 4f shell of trivalent Ce, Eu or Yb, the gap in r²SCAN+U usually opens at the 4f levels, and was 4 to 8 times too narrow in our tests on five oxides."], "caution": "Some of these results are doubtful; see the notes after them.", "structure": {"cell": {"a": 5.565, "b": 7.716, "c": 5.412}, "sites": [["Eu", "4c", 0.0502, 0.25, 0.493], ["Fe", "4a", 0, 0, 0], ["O", "4c", 0.472, 0.25, 0.5895], ["O", "8d", 0.1944, 0.5448, 0.6938]], "relaxed_in": "r²SCAN+U (U = 2.5 eV on Fe)", "starting_structure": "a measured one from the Crystallography Open Database"}, "values": {"magnetic_order": "ferrimagnetic", "kind_of_order_is_decided_in_this_method": true, "net_moment_μB_per_formula_unit": 6.0, "magnetisation_T": 1.2, "site_moments_μB": {"Eu": 5.99, "Fe": [3.91, -3.91], "O1": -0.05, "O2": -0.06}, "list_of_orders": [{"order": "the ground state's order (spins opposed in all of the Fe–Fe pairs at 3.86 Å, all at 3.89 Å, none of the Eu–Eu pairs at 3.82 Å and none at 3.90 Å)", "energy_meV_per_magnetic_atom": -82}, {"order": "spins opposed in all of the Fe–Fe pairs at 3.86 Å, all at 3.89 Å, half of the Eu–Eu pairs at 3.82 Å and half at 3.90 Å", "energy_meV_per_magnetic_atom": -79}, {"order": "spins opposed in all of the Fe–Fe pairs at 3.86 Å, all at 3.89 Å, all of the Eu–Eu pairs at 3.82 Å and all at 3.90 Å", "energy_meV_per_magnetic_atom": -79}, {"order": "Eu opposed to Fe", "energy_meV_per_magnetic_atom": -9.8}, {"order": "parallel spins", "energy_meV_per_magnetic_atom": 0}]}, "measured": ["Measured: saturation magnetisation 0.00829 T (orthorhombically distorted perovskite).", "Measured: saturation magnetisation 0.0083 T (orthoferrite, weak net moment).", "Measured: saturation moment per atom 0.008 μB (orthoferrite, in a saturating field, weak ferromagnetic moment of canted antiferromagnet)."], "ground_state": {"method": "r²SCAN+U", "program": "dft", "energy_above_hull_meV_per_atom": 0}, "notes_on_the_results": {"notes": ["By their coarse meshes of k-points, the list's energies can be several meV off.", "Its Eu has a moment of about 6 μB, which marks it as trivalent, or nearly so. The real trivalent ion has no moment in its ground state, since its orbital moment, which is left out here, cancels its spin. r²SCAN+U also puts its one empty majority-spin 4f level at or just above the Fermi level, which closes any real gap or makes it far too narrow.", "Fe spins are opposed in all of the Fe–Fe pairs at 3.86 Å and in all at 3.88 Å. The pairs of Fe spins that O bridges at over 140° are Fe–O–Fe at 3.86 Å (150°) and 3.88 Å (148°), all opposed.", "This is the lowest state found from 38 collinear starts. The list's distances and energies, per Eu or Fe atom, are from rougher runs with fewer k-points, on the structure relaxed from parallel spins. With the two compared states relaxed and with the full k-points, this state lies 88 meV per Eu or Fe atom below parallel spins. The list leaves out further states, from −78 up.", "The electrons with a U may settle in several states, and this is the lowest that a search found in this cell."]}}